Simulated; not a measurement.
{"formula": "TiSnO3", "space_group": "R-3", "property": "point defect", "of": {"defect": "interstitial Sn"}, "method": {"name": "HSE06 supercell at one k-point, with the atoms held where r²SCAN+rVV10 left them after a search in PBEsol, and corrected for its size", "program": "VASP 6.6.1, with our DFT code for the band gap and the permittivities, and pydefect 0.10.1 for the correction"}, "notes": ["Charges from +4 to −2 were calculated, in a supercell of 60 atoms whose images lie 10.1 Å apart. There, at one mean-value k-point, away from Γ, VASP relaxed 22 defect structures with PBEsol, and then, with r²SCAN+rVV10, the best at each charge that the defect held. A relaxation stops, often at its first step in the second functional, once it is predicted to gain under 4 meV more in the first or 8 meV in the second, and that gain is counted. One that runs out of steps may have up to 50 meV left. The size correction (after Kumagai and Oba) uses a static permittivity of 10 to 30 by axis.", "VASP then ran HSE06 on three of the defect's structures and on the perfect cell, with the atoms held. Those are the states that were stable in r²SCAN or might become so, and the hybrid hasn't tested any other charge. The valence-band top is the perfect cell's highest level, moved by r²SCAN's step from its k-point to the true top, and the gap of 1.9 eV is HSE06's by our DFT code. These values leave out spin–orbit coupling, which hardly changes the ground state's gap.", "Each charge's spin was chosen at a k-point that splits degenerate levels, and in PBEsol unless another came close there, so a higher one may be the true one. Only its likeliest places were calculated, so a lower one may have been missed. Only the nearest neighbours are listed, so longer bonds may be left out.", "The remaining notes are on the crystal's structure and ground state.", "The gap in r²SCAN+rVV10 is typically 20 to 30% too narrow, by our tests."], "caution": "Some of these results are doubtful; see the notes after them.", "structure": {"cell": {"a": 5.061, "c": 20.541}, "sites": [["Ti", "6c", 0, 0, 0.1701], ["Sn", "6c", 0, 0, 0.393], ["O", "18f", 0.0012, 0.3554, 0.5519]], "relaxed_in": "r²SCAN+rVV10", "starting_structure": "a calculated one from the Materials Project"}, "values": {"host_band_gap_eV": 1.89, "stable_charges": [2, 1, 0], "further_charges_may_be_stable": true, "transition_levels": [{"charges": "+2/+1", "above_valence_band_eV": 1.23, "below_conduction_band_eV": 0.66}, {"charges": "+1/0", "above_valence_band_eV": null, "below_conduction_band_eV": null}]}, "ground_state": {"method": "r²SCAN+rVV10", "program": "our DFT code", "energy_above_hull_meV_per_atom": 27, "magnetic_order": "none"}, "notes_on_the_results": {"notes": ["As the Fermi level rises through the gap, the defect's charge goes from +2 to +1, then 0. (+2/+1) lies 1.23 eV above the valence-band top and 0.66 eV below the conduction-band bottom. (+1/0) isn't settled: at a charge of 0, a further electron may well be held like the one before it, but this method can't show by how much. It isn't known whether the defect can turn negative.", "Counting from the valence-band top, the study from r²SCAN+rVV10's energies, in the same gap, has (+2/+1) at 1.28 eV; (+1/0) not settled. That study's energy at a charge of +1 isn't plain r²SCAN's, whose self-interaction tends to spread a carrier. The trapped electron's energy is taken from its orbital, as calculated in the same structure without that carrier.", "At a charge of +2, it has 3 O at 2.21 Å. At a charge of +1, with one unpaired electron and 49% of the atoms' spin on two Ti and one Sn, it has 3 O at 2.23 to 2.34 Å.", "With self-interaction taken out, the study in r²SCAN traps an electron 0.61 eV from the conduction-band bottom, at a charge of +1. Methods can differ by half an eV or more on such a carrier, even on one structure."], "on_the_method": {"known_error": "This sort of defect wasn't checked systematically, but donors' levels deeper than 0.1 eV were 0.3 eV from measured ones on average, and anion vacancies' 0.5 eV."}}, "run_times": {"this_property": ["Our DFT code, r²SCAN single point, 2 runs (10 atoms): 6 s (81 k-points) and 10 s (256 k-points) on 4 vCPUs (AMD EPYC).", "Our DFT code, r²SCAN single point with band energies, 3 runs (10 atoms, 81 k-points): from 8 s (bands at 33 k-points) to 10 s (bands at 69 k-points) on 4 vCPUs (AMD EPYC), summing to 26 s.", "Our DFT code, HSE06 single point with band energies (10 atoms, 108 k-points, bands at 2 k-points): 52 s on 16 vCPUs (Intel Xeon).", "Our DFT code, r²SCAN single point with band energies (10 atoms, 196 k-points, bands at 4 k-points): 5 s on 4 vCPUs (AMD EPYC 9R45).", "Our DFT code, r²SCAN DFPT Γ-point phonons, permittivity and Born charges with their ground state (10 atoms, 108 k-points, further k-points of its own for the field's response): 67 s on 4 vCPUs (Intel Xeon 6975P-C).", "pydefect, finite-size charge corrections, 29 runs: 2 to 4 s each on 4 vCPUs, summing to 74 s.", "Its runs, timed or not, include those on the perfect crystal, and the semilocal search for the defect's structures."]}}